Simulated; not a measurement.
{"formula": "Ba4Zr3O10", "space_group": "I4/mmm", "property": "point defect", "of": {"defect": "Cl on O's site", "site": ["O", "4e", 0, 0, 0.2089]}, "method": {"name": "HSE06 supercell at one k-point, with the atoms held where r²SCAN left them after a search in PBEsol, and corrected for its size", "program": "VASP 6.6.1, with our DFT code for the band gap and the permittivities, and pydefect 0.10.1 for the correction", "known_error": "Twenty donors' levels were 0.13 eV from measured ones on average, but the eight deeper than 0.1 eV were 0.3 off and the worst 1.2."}, "notes": ["Only the nearest neighbours are listed, so longer bonds may be left out.", "The remaining notes are on the crystal's structure and ground state.", "The gap in r²SCAN is typically 20 to 30% too narrow, by our tests."], "caution": "Some of these results are doubtful; see the notes after them.", "structure": {"cell": {"a": 4.204, "c": 30.258}, "sites": [["Ba", "4e", 0, 0, 0.2963], ["Ba", "4e", 0, 0, 0.4311], ["Zr", "2a", 0, 0, 0], ["Zr", "4e", 0, 0, 0.1399], ["O", "4c", 0, 0.5, 0], ["O", "4e", 0, 0, 0.0695], ["O", "4e", 0, 0, 0.2089], ["O", "8g", 0, 0.5, 0.139]], "relaxed_in": "r²SCAN", "starting_structure": "a calculated one from the Alexandria database"}, "values": {"host_band_gap_eV": 4.69, "stable_charges": [1, 0], "further_charges_may_be_stable": true, "transition_levels": [{"charges": "+1/0", "above_valence_band_eV": 4.69, "below_conduction_band_eV": 0.0, "kind": "shallow donor"}]}, "ground_state": {"method": "r²SCAN", "program": "our DFT code", "energy_above_hull_meV_per_atom": 0, "magnetic_order": "none"}, "notes_on_the_results": {"notes": ["Charges from +1 to −1 were calculated, in a supercell of 85 atoms whose images lie 9.4 Å apart. There, at one mean-value k-point, away from Γ, VASP relaxed eleven defect structures with PBEsol, and then, with r²SCAN, the best at each charge that the defect held. A relaxation stops, often at its first step in the second functional, once it is predicted to gain under 4 meV more in the first or 8 meV in the second, and that gain is counted. One that runs out of steps may have up to 50 meV left. The size correction (after Kumagai and Oba) uses a static permittivity of 28 to 47 by axis. Of three sites it is on the one that is lowest at a charge of +1, by 1.04 and 1.50 eV in PBEsol. Its other charges were started only there, and on another site its levels may differ. Of the four sites that O has, only three were calculated.", "VASP then ran HSE06 on two of the defect's structures and on the perfect cell, with the atoms held. Those are the states that were stable in r²SCAN or might become so, and the hybrid hasn't tested any other charge. The valence-band top is the perfect cell's highest level, moved by r²SCAN's step from its k-point to the true top, and the gap of 4.7 eV is HSE06's by our DFT code.", "As the Fermi level rises through the gap, the defect's charge goes from +1 to 0. (+1/0) is shallow: no deeper state of its electron was found, and a hydrogen-like model with a calculated band mass of 0.55 free-electron masses binds it by under 0.01 eV. No negative state was found to be stable in the gap.", "Counting from the valence-band top, the study from r²SCAN's energies, in the same gap, has (+1/0) shallow, under 0.01 eV from the conduction-band bottom by a hydrogen-like model.", "At a charge of +1, it has 1 Zr at 2.60 Å, 5 Ba at 2.78 to 3.13 Å and 4 O at 3.12 Å, where O had 1 Zr at 2.09 Å, 5 Ba at 2.64 to 2.98 Å and 4 O at 2.98 Å.", "In HSE06 some of the charge is in a band at a charge of 0, so that state is left out.", "At a charge of −1 the extra electrons spread widely from each of the search's usual starting structures that settled in PBEsol, whose conduction band lies too low. So three distorted starting structures were relaxed again at a k-point where that band lies 0.33 eV higher. None gave a settled structure with those electrons localised in the gap. A DX centre isn't ruled out.", "These further numbers aren't settled. A state at a charge of 0 isn't counted, since some of the charge is in a band. If it is counted, then by HSE06's own states, at +1 and 0, (+1/0) lies 0.27 eV inside the conduction band. The energy of so spread an electron depends on the cell. At its one k-point, the perfect crystal's lowest empty level lies 0.43 eV above the conduction-band bottom, and the electron gains up to 0.10 eV by exchange with itself.", "A shallow level's depth isn't the hybrid's own, since the model takes its mass and permittivity from the study in r²SCAN. HSE06 often makes so wide a gap too narrow, by a few tenths of an eV or, in the widest, by over 2 eV, so levels may lie further from one edge or both than is given, and one just inside the true gap may be missed."]}, "run_times": {"this_property": ["Our DFT code, r²SCAN single point (17 atoms, 49 k-points): 16 s on 4 vCPUs (Intel Xeon Platinum 8124M).", "Our DFT code, HSE06 single point with band energies (17 atoms, 25 k-points, bands at 3 k-points): 31 s on 16 vCPUs (AMD EPYC).", "Our DFT code, r²SCAN single point with band energies (17 atoms, 81 k-points, bands at 4 k-points): 5 s on 16 vCPUs (AMD EPYC).", "Our DFT code, r²SCAN DFPT Γ-point phonons, permittivity and Born charges with their ground state (17 atoms, 49 k-points, further k-points of its own for the field's response): 30 s on 16 vCPUs (AMD EPYC).", "pydefect, finite-size charge corrections, 12 runs: 3 s each on 4 vCPUs (AMD EPYC), summing to 36 s.", "Its runs, timed or not, include those on the perfect crystal, and the semilocal search for the defect's structures."]}}